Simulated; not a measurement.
{"formula": "CaGe(BO3)2", "space_group": "C2/c", "property": "electric field gradients and quadrupole couplings", "method": {"name": "r²SCAN", "program": "dft", "known_error": "In our tests on 74 crystals, 83 quadrupole couplings of various elements lay typically 10% from the measured ones, and within 25% four times in five, though small ones can be far off."}, "notes": ["The gradients are for atoms at rest. Vzz is the tensor's principal value of largest size. A coupling is the size of eQVzz/h, for the isotope's tabulated quadrupole moment Q (Stone, IAEA, INDC(NDS)-0833, 2021). A site's number counts its element's sites in the structure's order.", "The remaining notes are on the crystal's structure and ground state.", "The gap in r²SCAN is typically 20 to 30% too narrow, by our tests."], "caution": "Some of these results are doubtful; see the notes after them.", "values": {"sites": {"Ca": {"Vzz_1e21_V_per_m2": 2.65, "asymmetry": 0.67, "isotope": "43Ca", "quadrupole_coupling_size_MHz": 2.62, "highest_NQR_line_MHz": 0.534}, "Ge": {"Vzz_1e21_V_per_m2": -3.2, "asymmetry": 0.02, "isotope": "73Ge", "quadrupole_coupling_size_MHz": 15.2, "highest_NQR_line_MHz": 2.53}, "B": {"Vzz_1e21_V_per_m2": 2.7, "asymmetry": 0.05, "Vzz_axis": "at 86° to its shortest bond (to O)", "isotope": "11B", "quadrupole_coupling_size_MHz": 2.65, "highest_NQR_line_MHz": 1.33}, "O1": {"Vzz_1e21_V_per_m2": 9.8, "asymmetry": 0.87, "isotope": "17O", "quadrupole_coupling_size_MHz": 6.07, "highest_NQR_line_MHz": 1.64}, "O2": {"Vzz_1e21_V_per_m2": 6.38, "asymmetry": 0.61, "isotope": "17O", "quadrupole_coupling_size_MHz": 3.95, "highest_NQR_line_MHz": 1.11}, "O3": {"Vzz_1e21_V_per_m2": 9.38, "asymmetry": 0.69, "isotope": "17O", "quadrupole_coupling_size_MHz": 5.81, "highest_NQR_line_MHz": 1.62}}}, "structure": {"cell": {"a": 7.962, "b": 8.866, "c": 5.937, "beta": 104.16}, "sites": [["Ca", "4e", 0, 0.1079, 0.25], ["Ge", "4e", 0, 0.6887, 0.25], ["B", "8f", 0.2056, 0.407, 0.2016], ["O", "8f", 0.0924, 0.3073, 0.0689], ["O", "8f", 0.1325, 0.1416, 0.6767], ["O", "8f", 0.1787, 0.4426, 0.7253]], "relaxed_in": "r²SCAN", "starting_structure": "a calculated one from the Alexandria database"}, "ground_state": {"method": "r²SCAN", "program": "dft", "energy_above_hull_meV_per_atom": 54, "magnetic_order": "none"}, "notes_on_the_results": {"notes": ["Among the atoms of B, Vzz lies along 2 different directions.", "By Löwdin's projections, B's p orbital along the axis of Vzz holds 0.51 electrons, and the two across it 0.64 each on average. These counts move charge from anions to cations, so they compare only between sites with like neighbours, and to about 0.03 electron. In our tests an imbalance of under 0.2 electron followed the gradient poorly.", "Where the asymmetry is near 1, Vzz's sign and axis say little."]}, "run_times": {"this_property": ["r²SCAN single point with electric field gradients (20 atoms, 200 k-points): 8 s on 16 vCPUs (AMD EPYC).", "r²SCAN single point (20 atoms, 200 k-points): 9 s on 16 vCPUs (AMD EPYC).", "Together these used 4.5 vCPU-minutes."]}}